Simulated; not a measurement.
{"material": "amorphous SnO₂", "defect": "Ge in place of Sn", "method": "These results are calculated by density functional theory, in the hybrid HSE06 unless a key names another functional. The film is modelled by 6 periodic cells, with no surface, which were chosen from 8 for a low energy and a wide gap. First the learned potential PET-MAD-S 1.6 quenched them from the melt at about 60 K/ps, with springs to keep hot anions from pairing. r²SCAN then aged each by keeping whichever of over 100 local disturbances lowered it, and r²SCAN+rVV10 relaxed it to zero stress. Plain r²SCAN then relaxed its atoms once more. Each site is a random Sn atom of a cell. The film only relaxes about the defect, and isn't melted or annealed with it, so an impurity that was there during growth may be bonded otherwise. Our plane-wave PAW DFT code relaxed each charge at fixed volume and spin, first in r²SCAN (500 eV) from distorted starts and from the neighbouring charges' structures, and then in HSE06 (450 eV) from the best of those, at the k-point (¼, ¼, ¼), with Γ too for the band edges. Spin–orbit coupling and zero-point motion are left out. Charged cells have Kumagai and Oba's correction, and vertical levels that of Gake et al., both in our own code, with the film's dielectric constants from perturbation theory in r²SCAN, at Γ in one to three of its cells.", "known_error": "In our tests, mostly on vacancies, H and main-group guests in oxides and nitrides, a site's thermodynamic level in HSE06 moved by 0.05 eV in VASP at the same structures (root mean square), by 0.2 in a cell four times as large, and by 0.2 with 60% more starts, which moved a mean of six sites by 0.1. Most hardly moved, and a few by 1 eV or more. Those starts moved HSE06's vertical levels by 0.4 eV, and formation energies in both HSE06 and r²SCAN by 0.2, apart from two sites in Si₃N₄. Where we compared them, HSE06's gaps of such cells lay from about 1.5 eV under measured ones (SiO₂ and AlN) to about 1 over (Nb₂O₅), so whether a level near an edge is in a real film's gap isn't settled.", "check_against_measurements": "In HSE06, eleven vertical levels in amorphous oxides were 0.9 eV from measured absorption, photoemission and detrapping energies (root mean square), which misses our bar of 0.6, though an absorption also has the attraction that these leave out. The error in a change was 1.2 eV, against 2.1 for predicting none. HSE06's thermodynamic levels in two silicate glasses failed against redox potentials in melts: under 80% of pairs were in order, and changes were worse than predicting none. A melt compensates each charge and these cells don't, and the errors follow the defect's charge, by about 1 eV for each unit.", "definitions": "A level is the Fermi level at which two relaxed charges are equal in energy, whatever barrier lies between them. A vertical level keeps the atoms of its first charge, and has no attraction between electron and hole. Each method's edges are its own highest filled and lowest empty levels of the same cell with nothing added. They can be tail states, and they and the film's own traps can lie on the miscoordinated atoms that a fast quench leaves. U is the level at which a charge gains an electron less that at which it loses one. It is given only at sites where every carrier is on or beside the defect, and the spin on the Ge changes in both steps with no bond between anions made or broken, so its mean needn't be the difference of the mean levels. A carrier counts as spread if under about half of it lies in a sphere of 15 atoms' volume. So small a cell can't hold a shallow, hydrogen-like state. A state with no unpaired electron is spin-restricted. Each method has its own state of each charge, which is the lowest that it found, except that one with a spread carrier has to be 0.7 eV lower to count, and one with a carrier trapped elsewhere 0.5 eV. Charges that weren't tried can be lower, as the film itself can trap further carriers. A bond is any contact within 0.45 Å of the covalent radii's sum that no third atom bridges at over 80°. Formation energies have the Fermi level at the method's own valence edge, and exchange atoms with Ge and grey Sn. They leave out what the glass itself gained, where undoing the defect shows a gain. If the Ge held all the change, its formal valence would be the charge plus 4. An atom's spin or share is that in its Voronoi cell.", "charges_tried": ["+1", "0", "−1", "−2"], "site": "3 of 6", "place_angstrom": [0.81, 7.29, 3.57], "bonds_of_the_Sn_that_was_there_in_r2scan": "O at 1.97, O at 2.00, O at 2.07, O at 2.10, O at 2.11 Å", "the_host_cells_atoms_by_number_of_bonds_in_r2scan": {"O": {"2": 6, "3": 63, "4": 1}, "Sn": {"5": 7, "6": 26, "7": 2}}, "structure_before_relaxing_made_from_the_r2scan_host": {"lattice_angstrom": [[11.055, -0.029, 0.294], [-0.033, 10.935, 0.009], [0.3, 0.011, 10.992]], "positions_angstrom": {"O1": [2.7, 7.37, 2.91], "O2": [2.78, 3.49, 9.49], "O3": [1.18, 5.95, 7.77], "O4": [7.9, 0.56, 2.01], "O5": [6.84, 5.52, 5.98], "O6": [4.8, 1.74, 8.73], "O7": [2.61, 1.46, 0.22], "O8": [8.23, 10.65, 9.56], "O9": [5.56, 3.01, 2.91], "O10": [2.59, 2.99, 2.46], "O11": [0.61, 1.98, 4.52], "O12": [7.83, 2.96, 0.97], "O13": [1.97, 9.09, 0.44], "O14": [7.21, 7.08, 8.13], "O15": [4.06, 9.74, 4.47], "O16": [9.7, 3.33, 2.94], "O17": [9.35, 5.8, 1.51], "O18": [0.13, 1.37, 2.03], "O19": [7.12, 10.46, 4.66], "O20": [9.08, 8.6, 1.82], "O21": [4.28, 8.81, 1.6], "O22": [10.06, 2.0, 10.49], "O23": [0.79, 4.03, 0.92], "O24": [5.97, 6.22, 0.98], "O25": [1.01, 0.75, 8.56], "O26": [7.3, 2.16, 9.53], "O27": [8.16, 2.06, 5.32], "O28": [6.03, 9.34, 8.86], "O29": [4.52, 7.63, 10.32], "O30": [3.42, 7.42, 5.32], "O31": [0.66, 7.01, 1.48], "O32": [7.35, 5.45, 2.99], "O33": [8.42, 9.14, 6.77], "O34": [9.36, 4.67, 5.61], "O35": [11.0, 7.51, 10.44], "O36": [6.04, 3.33, 7.26], "O37": [6.68, 8.38, 2.82], "O38": [2.47, 0.24, 2.85], "O39": [9.8, 6.7, 7.44], "O40": [1.32, 10.71, 5.54], "O41": [7.27, 4.78, 9.84], "O42": [4.96, 6.11, 3.9], "O43": [10.12, 9.22, 8.73], "O44": [9.99, 0.81, 7.36], "O45": [6.08, 8.06, 5.68], "O46": [10.35, 4.78, 9.79], "O47": [9.61, 10.64, 4.34], "O48": [6.77, 0.32, 7.13], "O49": [5.82, 0.34, 11.05], "O50": [1.97, 8.74, 7.93], "O51": [0.37, 9.19, 2.78], "O52": [0.8, 8.02, 5.4], "O53": [0.29, 5.29, 3.59], "O54": [10.34, 10.58, 0.36], "O55": [3.63, 10.47, 9.78], "O56": [4.91, 3.15, 0.35], "O57": [4.92, 1.18, 5.28], "O58": [8.94, 3.64, 7.96], "O59": [3.32, 3.18, 4.81], "O60": [4.87, 0.6, 2.34], "O61": [3.58, 5.29, 1.36], "O62": [2.79, 1.67, 7.18], "O63": [4.0, 9.92, 7.06], "O64": [9.13, 7.14, 4.39], "O65": [0.76, 3.43, 7.0], "O66": [2.23, 6.09, 10.35], "O67": [4.82, 5.15, 9.44], "O68": [7.8, 7.72, 10.59], "O69": [3.83, 4.72, 6.84], "O70": [4.14, 7.02, 7.84], "Sn71": [6.36, 0.38, 9.14], "Sn72": [0.6, 0.09, 3.59], "Sn73": [5.4, 4.9, 2.38], "Sn74": [7.77, 3.66, 6.32], "Sn75": [5.52, 10.23, 5.81], "Sn76": [8.55, 0.24, 6.04], "Sn77": [9.24, 5.21, 3.61], "Sn78": [3.79, 1.7, 3.6], "Sn79": [10.53, 4.81, 7.51], "Sn80": [4.91, 6.32, 6.04], "Sn81": [0.67, 3.3, 2.94], "Sn82": [11.03, 5.66, 0.33], "Sn83": [9.44, 1.77, 1.52], "Sn84": [8.13, 9.8, 3.11], "Sn85": [8.03, 7.24, 6.11], "Sn86": [2.89, 7.26, 0.87], "Sn87": [6.24, 6.55, 9.92], "Sn88": [2.47, 9.07, 5.92], "Sn89": [3.48, 10.6, 0.98], "Sn90": [10.24, 0.2, 9.46], "Sn91": [7.72, 7.06, 1.58], "Sn92": [4.29, 2.73, 6.44], "Sn93": [2.8, 3.56, 0.54], "Sn94": [4.01, 8.82, 8.76], "Sn95": [5.76, 3.44, 9.37], "Sn96": [8.09, 8.77, 8.82], "Sn97": [11.02, 8.85, 1.03], "Sn98": [0.84, 1.53, 6.55], "Sn99": [8.79, 3.51, 10.0], "Sn100": [0.28, 7.73, 8.12], "Sn101": [2.98, 5.4, 8.56], "Sn102": [2.83, 1.33, 9.2], "Sn103": [4.58, 8.09, 3.49], "Sn104": [6.19, 1.75, 1.34], "Ge105": [0.81, 7.29, 3.57]}}, "gap_in_hse06_ev": 2.38, "gap_in_r2scan_ev": 1.26, "levels": [{"charges": "+1/0", "above_valence_edge_in_hse06_ev": 0.93, "below_conduction_edge_in_hse06_ev": 1.45, "above_valence_edge_in_r2scan_ev": 0.26, "notes_on_hse06": ["Here a carrier lies mainly on the film's atoms beyond the defect's first neighbours at charge +1, in a trap that the film has anyway or that the defect made."]}, {"charges": "0/−1", "above_valence_edge_in_hse06_ev": null, "below_conduction_edge_in_hse06_ev": null, "notes_on_hse06": ["Here there is no value, as a carrier is spread over the cell at charge −1."]}, {"charges": "−1/−2", "above_valence_edge_in_hse06_ev": null, "below_conduction_edge_in_hse06_ev": null, "notes_on_hse06": ["Here there is no value, as a carrier is spread over the cell at charge −1."]}, {"charges": "0/−2", "above_valence_edge_in_hse06_ev": 3.63, "below_conduction_edge_in_hse06_ev": -1.25, "notes_on_hse06": ["Here it lies above the conduction edge, so charge −2 is at best metastable."]}], "vertical_levels": [{"from_charge": "−2", "to_charge": "−1", "above_valence_edge_in_hse06_ev": 1.84, "below_conduction_edge_in_hse06_ev": 0.54}], "states_in_hse06": [{"charge": "+1", "unpaired_electrons": 1, "carriers": "some trapped elsewhere in the film", "lowest_of_the_charges_tried_at_fermi_levels": "below 0.93 eV", "formation_energy_in_r2scan_ev": -0.11, "correction_included_in_hse06_ev": 0.02, "bonds_of_the_added_Ge": "O at 1.75, O at 1.79, O at 1.90, O at 1.92, O at 2.01 Å", "atoms_with_most_spin": [{"atom": "O30", "spin": 0.69, "from_the_added_atom_angstrom": 3.3, "bonds": "Sn at 2.01, Sn at 2.06 Å"}, {"atom": "O70", "spin": 0.29, "from_the_added_atom_angstrom": 5.4, "bonds": "Sn at 2.05, Sn at 2.14, Sn at 2.14 Å"}], "other_minima": [{"uncorrected_energy_over_this_in_hse06_ev": 0.27, "unpaired_electrons": 1}, {"uncorrected_energy_over_this_in_hse06_ev": 0.35, "unpaired_electrons": 1}], "unpaired_electrons_tried_in_either_method": [1], "starts": {"HSE06": 4, "r²SCAN": 18}, "largest_force_ev_per_angstrom": 0.023, "relaxed_positions_of_atoms_that_moved_over_0.15_angstrom": {"O15": [4.03, 9.41, 4.52], "O30": [3.16, 7.07, 5.82], "O52": [0.94, 7.91, 4.99], "O53": [0.36, 5.52, 3.55], "O57": [4.79, 1.01, 5.26], "O59": [3.66, 3.27, 4.76], "O64": [8.93, 7.21, 4.44], "Sn77": [9.31, 5.36, 3.66], "Sn103": [4.75, 8.11, 3.27], "Ge105": [1.05, 7.3, 3.35]}}, {"charge": "0", "unpaired_electrons": 0, "lowest_of_the_charges_tried_at_fermi_levels": "above 0.93 eV", "formation_energy_in_r2scan_ev": 0.15, "bonds_of_the_added_Ge": "O at 1.75, O at 1.75, O at 1.76, O at 1.83 Å", "other_minima": [{"uncorrected_energy_over_this_in_hse06_ev": 0.28, "unpaired_electrons": 0}], "unpaired_electrons_tried_in_either_method": [0], "starts": {"HSE06": 2, "r²SCAN": 9}, "largest_force_ev_per_angstrom": 0.013, "relaxed_positions_of_atoms_that_moved_over_0.15_angstrom": {"O1": [2.87, 7.42, 2.87], "O4": [8.0, 0.33, 2.1], "O5": [6.54, 5.5, 5.91], "O9": [5.71, 3.03, 2.83], "O11": [0.83, 2.08, 4.54], "O12": [8.03, 2.68, 0.99], "O15": [4.03, 9.46, 4.47], "O16": [9.78, 3.76, 3.43], "O18": [-0.04, 1.61, 2.15], "O20": [9.02, 8.58, 1.63], "O21": [4.3, 8.86, 1.45], "O22": [10.11, 1.95, 10.3], "O27": [8.08, 2.26, 5.4], "O30": [2.85, 7.01, 5.45], "O31": [0.79, 7.08, 1.49], "O32": [7.35, 5.6, 2.95], "O33": [8.27, 9.04, 6.77], "O34": [9.02, 5.34, 5.71], "O39": [9.91, 6.78, 7.67], "O41": [7.25, 4.7, 10.06], "O45": [5.88, 8.01, 5.63], "O46": [10.35, 4.75, 9.94], "O47": [9.66, 10.78, 4.65], "O51": [-0.29, 9.77, 2.53], "O52": [0.92, 8.34, 4.69], "O53": [0.66, 5.49, 3.83], "O57": [4.75, 1.04, 5.28], "O58": [8.86, 3.83, 8.0], "O59": [3.8, 3.36, 4.7], "O62": [2.78, 1.85, 7.18], "O64": [8.84, 7.57, 4.31], "O65": [0.58, 3.51, 6.9], "Sn74": [7.72, 3.88, 6.34], "Sn76": [8.43, 0.42, 6.05], "Sn77": [9.27, 5.61, 3.66], "Sn79": [10.54, 4.91, 7.82], "Sn80": [4.66, 6.24, 5.94], "Sn81": [0.62, 3.44, 2.99], "Sn83": [9.54, 1.23, 1.24], "Sn84": [8.53, 9.58, 3.34], "Sn85": [7.8, 7.2, 6.06], "Sn90": [10.22, 0.19, 9.27], "Sn100": [0.34, 7.76, 8.28], "Sn103": [4.84, 8.16, 3.23], "Sn104": [6.3, 1.65, 1.42], "Ge105": [1.68, 6.9, 4.05]}}, {"charge": "−1", "unpaired_electrons": 1, "carriers": "some spread over the cell", "bonds_of_the_added_Ge": "O at 1.75, O at 1.75, O at 1.76, O at 1.83 Å", "atoms_with_most_spin": [{"atom": "Sn85", "spin": 0.02, "from_the_added_atom_angstrom": 5.2, "bonds": "O at 2.04, O at 2.06, O at 2.12, O at 2.13, O at 2.13, O at 2.34 Å"}], "other_minima": [{"uncorrected_energy_over_this_in_hse06_ev": 0.19, "unpaired_electrons": 1}, {"uncorrected_energy_over_this_in_hse06_ev": 1.19, "unpaired_electrons": 1, "carriers": "on or beside the defect"}], "unpaired_electrons_tried_in_either_method": [1], "starts": {"HSE06": 4, "r²SCAN": 17}, "largest_force_ev_per_angstrom": 0.013, "relaxed_positions_of_atoms_that_moved_over_0.15_angstrom": {"O1": [2.87, 7.42, 2.88], "O4": [8.01, 0.33, 2.1], "O5": [6.59, 5.5, 5.91], "O9": [5.71, 3.01, 2.84], "O11": [0.85, 2.08, 4.54], "O12": [8.04, 2.69, 0.99], "O15": [4.04, 9.45, 4.48], "O16": [9.79, 3.74, 3.41], "O18": [-0.02, 1.6, 2.16], "O20": [9.03, 8.56, 1.64], "O21": [4.3, 8.85, 1.45], "O22": [10.12, 1.96, 10.31], "O27": [8.1, 2.22, 5.4], "O30": [2.87, 7.0, 5.47], "O33": [8.27, 9.09, 6.79], "O34": [9.09, 5.27, 5.74], "O39": [9.89, 6.81, 7.64], "O41": [7.25, 4.71, 10.05], "O45": [5.91, 8.01, 5.65], "O47": [9.68, 10.78, 4.66], "O51": [-0.27, 9.76, 2.54], "O52": [0.92, 8.32, 4.71], "O53": [0.68, 5.48, 3.84], "O57": [4.76, 1.04, 5.28], "O58": [8.86, 3.81, 8.0], "O59": [3.81, 3.36, 4.7], "O62": [2.78, 1.84, 7.18], "O64": [8.86, 7.55, 4.34], "O65": [0.58, 3.51, 6.91], "Sn74": [7.73, 3.85, 6.33], "Sn76": [8.44, 0.38, 6.07], "Sn77": [9.29, 5.59, 3.67], "Sn79": [10.51, 4.92, 7.74], "Sn80": [4.7, 6.25, 5.95], "Sn81": [0.64, 3.44, 2.99], "Sn83": [9.55, 1.25, 1.24], "Sn84": [8.54, 9.58, 3.34], "Sn85": [7.83, 7.21, 6.1], "Sn90": [10.23, 0.2, 9.28], "Sn100": [0.34, 7.75, 8.28], "Sn103": [4.85, 8.15, 3.23], "Sn104": [6.31, 1.64, 1.42], "Ge105": [1.69, 6.88, 4.07]}}, {"charge": "−2", "unpaired_electrons": 0, "carriers": "on or beside the defect", "correction_included_in_hse06_ev": 0.61, "bonds_of_the_added_Ge": "O at 1.89, O at 1.98, O at 2.17, O at 2.25 Å", "other_minima": [{"uncorrected_energy_over_this_in_hse06_ev": -0.55, "unpaired_electrons": 0, "carriers": "some spread over the cell"}, {"uncorrected_energy_over_this_in_hse06_ev": 0.19, "unpaired_electrons": 2, "carriers": "some away from the defect"}], "unpaired_electrons_tried_in_either_method": [0, 2], "starts": {"HSE06": 3, "r²SCAN": 34}, "largest_force_ev_per_angstrom": 0.038, "relaxed_positions_of_atoms_that_moved_over_0.15_angstrom": {"O39": [9.69, 6.64, 7.54], "O50": [2.07, 8.74, 8.24], "O52": [0.6, 8.22, 6.13], "O53": [0.3, 5.12, 3.52], "O64": [8.91, 7.14, 4.43], "Sn88": [2.38, 9.04, 6.14], "Ge105": [0.98, 7.27, 3.43]}}]}